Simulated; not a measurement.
{"formula": "K7BaLu2B15O30", "space_group": "R32", "property": "refractive index and optical absorption", "method": {"name": "r²SCAN by independent particles, moved to HSE06's gap, without excitons, local fields, phonons or spin–orbit coupling", "program": "dft", "known_error": "In our tests on 54 crystals with direct gaps over 1.2 eV, it missed the refractive index measured below the gap by 3% on average, while Abbe numbers were about a quarter too high, and absorption near the edge was often only half the measured."}, "notes": ["r²SCAN puts lutetium's filled 4f level too high, so it may form the valence top here or mix into it, where a real crystal's doesn't.", "The onsets share the error of HSE06's gap. In our tests on 19 crystals other than halides to which it gave over 6 eV, HSE06 missed the measured gap, mostly an edge of absorption, by 0.65 eV on average, and was usually too narrow.", "The remaining notes are on the crystal's structure and ground state.", "The gap in r²SCAN is typically 20 to 30% too narrow, by our tests."], "structure": {"cell": {"a": 12.936, "c": 15.73}, "sites": [["K", "3a", 0, 0, 0], ["K", "9d", 0.4892, 0, 0], ["K", "9e", 0.4649, 0, 0.5], ["Ba", "3b", 0, 0, 0.5], ["Lu", "6c", 0, 0, 0.2695], ["B", "9d", 0.7494, 0, 0], ["B", "18f", 0.0797, 0.544, 0.2869], ["B", "18f", 0.0998, 0.8713, 0.1312], ["O", "18f", 0.0047, 0.8179, 0.0761], ["O", "18f", 0.0086, 0.4756, 0.2183], ["O", "18f", 0.0356, 0.5964, 0.3408], ["O", "18f", 0.0364, 0.1448, 0.6318], ["O", "18f", 0.0634, 0.1652, 0.1976]], "relaxed_in": "r²SCAN", "starting_structure": "a measured one from the Crystallography Open Database"}, "values": {"refractive_index_at_long_wavelengths": 1.55, "electronic_permittivity": 2.39, "refractive_index_at_589_nm": 1.56, "birefringence_at_long_wavelengths": 0.008, "birefringence_at_589_nm": 0.008, "abbe_number": 72, "onset_of_direct_absorption_at_1_per_μm_eV": 6.92, "onset_above_band_gap_eV": 0.76, "onset_of_direct_absorption_at_10_per_μm_eV": 7.85, "direct_absorption_at_589_nm_per_μm": 0, "efficiency_of_an_ideal_solar_cell_0.5_μm_thick_by_direct_absorption_percent": 0.0}, "ground_state": {"method": "r²SCAN", "program": "dft", "energy_above_hull_meV_per_atom": 4, "magnetic_order": "none"}, "notes_on_the_results": {"notes": ["Every transition is moved up by 1.26 eV, which makes the least direct gap 6.18 eV, as in HSE06. That is also its band gap, to within 0.02 eV.", "The transition across r²SCAN's least direct gap, at Γ, is weak: its Kane energy 2|p|²/m is 0.07 eV, as a mean over polarisations (0.11 across c and 0.00 along c). That is summed over the 2 transitions within about 0.03 eV of the lowest. The first transition at that point whose mean Kane energy is 1 eV or more lies 2.31 eV higher.", "Direct absorption that is under 1 per μm, but can still matter in a thick piece, begins at the least direct gap of 6.18 eV.", "Some polarisation reaches 1 per μm at 6.79 eV, and at 7.02 eV all of them do, a spread of 0.23 eV. By axis, it is first reached at 7.02 eV across c and 6.79 eV along c.", "Up to 13 eV, the mean ε₂, smoothed by 0.1 eV, has peaks of 1.8 at 8.9 eV and 2.2 at 11.4 eV."]}, "run_times": {"this_property": ["HSE06 single point with band energies (55 atoms, 2×2×2 k-mesh, bands at 1 k-point): 38 s on 16 vCPUs (AMD EPYC).", "r²SCAN single point with independent-particle optics (55 atoms, 3×3×3 k-mesh, 352 bands, k·p interpolation between the k-points): 63 s on 16 vCPUs (AMD EPYC).", "r²SCAN single point with independent-particle optics (55 atoms, 3×3×3 k-mesh, 1 k-point for the optics, 118 empty bands): 46 s on 16 vCPUs (AMD EPYC).", "Together these used 39 vCPU-minutes."]}}